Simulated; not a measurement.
{"formula": "TaCuGa", "space_group": "Amm2", "property": "electric field gradients and quadrupole couplings", "method": {"name": "r²SCAN", "program": "dft", "known_error": "In our tests on 74 crystals, 83 quadrupole couplings of various elements lay typically 10% from the measured ones, and within 25% four times in five, though small ones can be far off."}, "notes": ["The gradients are for atoms at rest. Vzz is the tensor's principal value of largest size. A coupling is the size of eQVzz/h, for the isotope's tabulated quadrupole moment Q (Stone, IAEA, INDC(NDS)-0833, 2021). A site's number counts its element's sites in the structure's order.", "Spin–orbit coupling is left out, which can move the gradients at and beside Ta. In our tests it moved some heavy elements' by next to nothing, and Bi's in Bi₂Se₃ by over half."], "structure": {"cell": {"a": 8.004, "b": 5.011, "c": 8.506}, "sites": [["Ta", "4c", 0.1812, 0, 0], ["Ta", "4c", 0.3123, 0, 0.3291], ["Cu", "2a", 0, 0, 0.494], ["Cu", "2b", 0.5, 0, 0.8261], ["Cu", "4d", 0, 0.2379, 0.2532], ["Ga", "4c", 0.2378, 0, 0.6708], ["Ga", "4e", 0.5, 0.2405, 0.0708]], "relaxed_in": "r²SCAN", "starting_structure": "a guess, made by putting other elements into another crystal's structure, and relaxing or resizing it with learned potentials"}, "values": {"sites": {"Ta1": {"Vzz_1e21_V_per_m2": 4.66, "asymmetry": 0.79, "isotope": "181Ta", "quadrupole_coupling_size_MHz": 357, "highest_NQR_line_MHz": 71.4}, "Ta2": {"Vzz_1e21_V_per_m2": -7.46, "asymmetry": 0.23, "isotope": "181Ta", "quadrupole_coupling_size_MHz": 572, "highest_NQR_line_MHz": 122}, "Cu1": {"Vzz_1e21_V_per_m2": -2.99, "asymmetry": 0.27, "Vzz_axis": "along b", "isotope": "63Cu", "quadrupole_coupling_size_MHz": 15.9, "highest_NQR_line_MHz": 8.06}, "Cu2": {"Vzz_1e21_V_per_m2": 3.5, "asymmetry": 0.13, "Vzz_axis": "along c", "isotope": "63Cu", "quadrupole_coupling_size_MHz": 18.6, "highest_NQR_line_MHz": 9.34}, "Cu3": {"Vzz_1e21_V_per_m2": -2.88, "asymmetry": 0.0, "Vzz_axis": "at 55° to its shortest bond (to Cu)", "isotope": "63Cu", "quadrupole_coupling_size_MHz": 15.3, "highest_NQR_line_MHz": 7.65}, "Ga1": {"Vzz_1e21_V_per_m2": 4.81, "asymmetry": 0.43, "isotope": "69Ga", "quadrupole_coupling_size_MHz": 19.9, "highest_NQR_line_MHz": 10.2}, "Ga2": {"Vzz_1e21_V_per_m2": 4.83, "asymmetry": 0.5, "isotope": "69Ga", "quadrupole_coupling_size_MHz": 20.0, "highest_NQR_line_MHz": 10.4}}}, "ground_state": {"method": "r²SCAN", "program": "dft", "energy_above_hull_meV_per_atom": 39, "magnetic_order": "none"}, "notes_on_the_results": {"notes": ["By Löwdin's projections, Cu1's d orbitals hold 9.67 electrons, and dxy + dx²−y² − (dxz + dyz)/2 − dz² is 0.00, with z along the axis of Vzz; Cu2's d orbitals hold 9.65 electrons, and dxy + dx²−y² − (dxz + dyz)/2 − dz² is 0.00, with z along the axis of Vzz; Cu3's d orbitals hold 9.66 electrons, and dxy + dx²−y² − (dxz + dyz)/2 − dz² is +0.01, with z along the axis of Vzz. These counts move charge from anions to cations, so they compare only between sites with like neighbours, and to about 0.03 electron. A positive imbalance makes Vzz more positive, but uneven p orbitals, which aren't counted, often outweigh it.", "At Ta1, Ta2, Ga1 and Ga2, a coarser mesh of k-points may change the gradient by up to a quarter, or by 0.04 × 10²¹ V/m² where it is small.", "The remaining notes are on the crystal's structure and ground state.", "The crystal lies 39 meV per atom above another structure of this formula, one from our own calculations in space group Cmcm."]}, "run_times": {"this_property": ["r²SCAN single point with electric field gradients (12 atoms, 1,080 k-points): 42 s on 16 vCPUs (Intel Xeon).", "r²SCAN single point with electric field gradients (12 atoms, 480 k-points): 99 s on 4 vCPUs (Intel Xeon).", "r²SCAN single point (12 atoms, 480 k-points): 2.4 min on 4 vCPUs (Intel Xeon).", "Together these used 27 vCPU-minutes."]}}